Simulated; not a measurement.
{"formula": "Ba2CuHgO4", "space_group": "P4/mmm", "property": "dielectric response", "method": {"name": "r²SCAN finite displacements for the vibrations and the Born charges, by forces and Berry phases, and HSE06 perturbation theory for the electronic permittivity, at 0 K, in its magnetic order", "program": "dft", "known_error": "In our tests of this method on magnetic insulators in which HSE06 gave a value, most of them with a U, the electronic permittivity was typically 5% from the measured one (12 crystals, whose mean errors reached 10%), and the static one typically 7% (15, many measured at room temperature, whose mean errors reached 21%)."}, "notes": ["Perturbation theory here doesn't take r²SCAN with spin, so the electronic permittivity is HSE06's, on the same structure.", "The indices and the reflectance, at normal incidence, hold well below the gap and above the vibrations, and the polarisability is by Clausius and Mossotti's relation. A single permittivity is a mean over directions, and the single index and the reflectance follow from the mean electronic permittivity. The principal indices are listed lowest first, and the birefringence is their spread.", "Tensors have x along a and y in the plane of a and b, and a Born tensor is that of the atom at its site's listed position, with a row for each direction of the field. An element's sites are numbered in the structure's order.", "The listed frequencies are harmonic, at Γ and transverse, with each degenerate set given once. Stability away from Γ wasn't calculated.", "The values leave out spin–orbit coupling.", "The remaining notes are on the crystal's structure and ground state.", "r²SCAN can choose the wrong magnetic order, or give one to a crystal that really has none."], "caution": "Some of these results are doubtful; see the notes after them.", "values": {"static_permittivity": 10.9, "electronic_permittivity": 4.17, "ionic_permittivity": 6.72, "refractive_index": 2.04, "principal_refractive_indices": [2.005, 2.005, 2.112], "birefringence": 0.107, "reflectance_below_the_gap": 0.117, "electronic_polarisability_Å3_per_formula_unit": 17.8, "static_permittivity_tensor": [[11.3, 0, 0], [0, 11.3, 0], [0, 0, 10.1]], "electronic_permittivity_tensor": [[4.02, 0, 0], [0, 4.02, 0], [0, 0, 4.46]], "born_charges_e": [{"site": "Ba", "mean": 2.76, "tensor": [[2.71, 0, 0], [0, 2.71, 0], [0, 0, 2.88]]}, {"site": "Cu", "mean": 1.92, "tensor": [[2.57, 0, 0], [0, 2.57, 0], [0, 0, 0.61]]}, {"site": "Hg", "mean": 1.01, "tensor": [[0.03, 0, 0], [0, 0.03, 0], [0, 0, 2.98]]}, {"site": "O1", "mean": -2.36, "tensor": [[-3.1, 0, 0], [0, -2.0, 0], [0, 0, -1.97]]}, {"site": "O2", "mean": -1.87, "tensor": [[-1.46, 0, 0], [0, -1.46, 0], [0, 0, -2.71]]}], "infrared_active_frequencies_cm-1": [59, 84, 145, 151, 223, 332, 357, 547, 620], "permittivity_that_each_adds": [1.37, 0.71, 0.94, 0.22, 1.37, 0.77, 0.74, 0.41, 0.19], "other_optical_frequencies_cm-1": [72, 145, 162, 234, 583], "highest_polar_longitudinal_frequency_cm-1": 668}, "structure": {"cell": {"a": 3.888, "c": 9.632}, "sites": [["Ba", "2g", 0, 0, 0.196], ["Cu", "1c", 0.5, 0.5, 0], ["Hg", "1d", 0.5, 0.5, 0.5], ["O", "2f", 0, 0.5, 0], ["O", "2h", 0.5, 0.5, 0.2948]], "relaxed_in": "r²SCAN", "starting_structure": "a calculated one from the Materials Project"}, "ground_state": {"method": "r²SCAN", "program": "dft", "energy_above_hull_meV_per_atom": 0, "magnetic_order": "antiferromagnetic"}, "notes_on_the_results": {"notes": ["Of the 6.72 that the ions add to the mean permittivity, 1.37 comes from the vibration at 223 cm⁻¹ (kinetic energy 93% O), 1.37 from that at 59 cm⁻¹ (61% Hg and 26% Ba) and 0.94 from that at 145 cm⁻¹ (55% Cu, 26% Ba and 19% O). The polar vibrations' mean frequency, weighted by what each adds and taken over inverse squares, is 106 cm⁻¹.", "The lowest optical vibration's kinetic energy is 61% Hg and 26% Ba, and the highest one's 87% O and 13% Hg.", "Where the gap without exact exchange is narrow or closed, as it is here, HSE06's electronic permittivity can be far off.", "Whether it has a gap depends on its magnetic state, since it is a metal in at least one other that was tried.", "The structure's symmetry forbids piezoelectricity.", "For comparison, the crystal was relaxed again and calculated wholly in PBEsol, with a U of 7 eV on Cu. Its volume there is 1.8% smaller. Its gap on the k-mesh is then 0.69 eV. That gives a mean electronic permittivity of 5.66 and a static one of 13.3, with the lowest vibration at 57 cm⁻¹. That relaxation, and any run in PBEsol with phonons or Berry phases, count in this record's times, but not in its values.", "The remaining notes are on the crystal's structure and ground state.", "Without a U, the gap in r²SCAN of a compound with moments on an open d shell can be several times too narrow."]}, "run_times": {"this_property": ["r²SCAN finite-difference Γ-point phonons with their ground state (16 atoms, 72 k-points, spin-polarised): 1.8 min on 16 vCPUs (AMD EPYC).", "r²SCAN single point with Berry-phase polarisation, 13 runs (16 atoms, 7×7×7 k-mesh, spin-polarised): 12 s to 2.0 min each on 16 vCPUs (AMD EPYC), summing to 11 min.", "HSE06 single point (16 atoms, 32 k-points, spin-polarised): 24 s on 16 vCPUs (AMD EPYC).", "HSE06 DFPT permittivity and Born charges with their ground state (16 atoms, 32 k-points, further k-points of its own for the field's response, spin-polarised): 5.4 min on 32 vCPUs (AMD EPYC).", "PBEsol+U single point, 6 runs (16 atoms, spin-polarised): from 8 s (25 k-points, light settings) to 21 s (200 k-points) on 4 vCPUs (AMD EPYC), summing to 76 s.", "PBEsol+U search for the lowest filling of the orbitals, 2 runs (16 atoms, 9 k-points, spin-polarised, light settings): 5 to 6 s each on 4 vCPUs (AMD EPYC).", "PBEsol+U relaxation (16 atoms, 64 k-points, spin-polarised, 6 steps): 11 s on 16 vCPUs (AMD EPYC).", "PBEsol+U single point with band energies, 2 runs (16 atoms, 147 k-points, spin-polarised): 11 s (bands at 28 k-points) and 17 s (bands at 60 k-points) on 16 vCPUs (AMD EPYC).", "PBEsol+U single point with band energies (16 atoms, 147 k-points, bands at 10 k-points, spin-polarised): 21 s on 4 vCPUs (AMD EPYC).", "PBEsol+U DFPT Γ-point phonons, permittivity and Born charges with their ground state (16 atoms, 72 k-points, further k-points of its own for the field's response, spin-polarised): 95 s on 16 vCPUs (AMD EPYC).", "Together these used 7.0 vCPU-hours."]}}